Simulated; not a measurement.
{"material": "amorphous SiO₂/largely crystalline HfO₂ with an oxide layer of 50% Al and 50% Ca", "family": "dipole layers between amorphous silica and largely crystalline hafnia", "design": {"dopant": "Ca", "codopant": "Al", "share": 50}, "added_cations_1e14_per_cm2": {"Al": 3.63, "Ca": 3.63}, "method": "Learned potentials made this structure. NEP89 quenched the two films, and PET-MAD relaxed them, and then, with every mass set to 25 u, melted the middle of the stack at 5000 K, held it at 3200 K for 4.5 ps, cooled it to 1400 K in 9 ps and then to 100 K, and relaxed it. r²SCAN at 500 eV (PAW, Γ point, dipole correction) then relaxed it for up to 12 steps, towards 0.12 eV/Å. Atoms tagged 0 stayed where the potentials put them, and those tagged 2 moved as one body. The undoped stacks' and crystalline oxides' values were calculated beforehand in the DFT code, with the same PAW files. A threshold shift is the vacuum step of a blank, which is the same stack with a layer of HfO₂, less this stack's.", "check_against_measurements": "This method missed its check: for six elements, differences between mean shifts were 0.32 V off, where 0.25 was allowed and predicting no change gives 0.44. That supports a large change's direction, and not its size. The other quantities are unchecked. Measured with Al alone, in other stacks: +40 mV for each 10¹⁴/cm² (Suarez-Segovia et al., IEEE Electron Device Letters), and +0.12 V for 0.56 nm of its oxide (Zheng et al., IEEE Transactions on Electron Devices, 2022). No measured shift was compared for Ca.", "limits": "There is no silicon channel, gate metal or fixed charge, and the layer was put at the interface by hand. The potentials have no explicit long-range electrostatics. PET-MAD's energies favour large dipoles more than r²SCAN's do, so it probably exaggerates differences between layers. The slab's free faces can set its gap. The melt's height is fixed by an assumed volume for each oxide, which the added thickness mostly repeats.", "note": "This is one small glass. Its step scatters from glass to glass by 0.6 to 1.2 V, depending on the layer, so only the mean of many is a prediction. A state's shares are as the DFT code divides it among the atoms, and another division would give other shares.", "zero_of_the_shifts": "The blank only adds HfO₂ to HfO₂, which should shift nothing, yet its vacuum step lies 0.26 ± 0.05 V from that of the stack with no layer, for an unknown cause. So the zero of these shifts is unsure by about that much, and those from the blank were mostly more negative than the measured ones.", "threshold_shift_of_all_cells_V": {"mean": -0.407, "standard_error": 0.08, "cells": 128, "mean_from_the_stack_with_no_layer": -0.143}, "r2SCAN": {"vacuum_step_hafnia_less_silica_eV": -1.748, "slab_gap_eV": 3.187, "highest_filled_state_shares": {"O": 0.94, "Si": 0.04, "Hf": 0.0, "Ca": 0.02, "Al": 0.0}, "lowest_empty_state_shares": {"O": 0.45, "Si": 0.0, "Hf": 0.55, "Ca": 0.0, "Al": 0.0}, "threshold_shift_V": 0.198, "largest_force_left_eV_per_angstrom": 0.112, "dopants": {"Al": {"effective_coordination_number": 4.22, "oxygen_bond_angstrom": 1.824, "share_of_its_oxygens_on_Si": 0.78, "share_of_its_oxygens_on_Hf": 0.33}, "Ca": {"effective_coordination_number": 5.0, "oxygen_bond_angstrom": 2.38, "share_of_its_oxygens_on_Si": 0.81, "share_of_its_oxygens_on_Hf": 0.29}}, "Si_O_Si_bridges": 38, "oxygens_on_one_Si": 20, "O_O_bonds": 0}, "structure_from_the_learned_potentials": {"cell_angstrom": [10.5, 10.5, 29.0], "elements": "O O Si O O O O O O O Si O O O Si Si O O Si Si O O Si Si O O Si O Si Si O Si Si Si Si Si O Si Si O Si O Si O O O O O Si O O O O O O Si O O O O O O O Si O O Si O O O O O Hf O O Hf O O O O O Hf Hf Hf O Hf O O O O Hf O O O Hf O O Hf Hf O O O O O O O Hf O O O Hf Hf Hf O O O O O O O O Hf O O O Hf Hf Hf O Hf O Hf O O Hf O O O O Hf Hf Hf O O O O Ca Al O Ca O Al O Al O O Al Ca O O Ca O", "tags": "010111010010110100001001011111000111000000000101000011110111110111111000211212212211112222212211112211211212211121122121221121121222211211221221111111111111111111", "positions_angstrom": [[8.918, 8.432, 8.589], [0.421, 0.89, 11.402], [9.775, 1.052, 7.355], [8.35, 7.425, 11.018], [8.942, 9.903, 10.816], [2.845, 0.879, 12.15], [4.837, 8.443, 8.187], [6.351, 2.111, 15.915], [6.283, 1.078, 8.802], [0.777, 1.049, 6.768], [3.546, 0.236, 13.489], [5.702, 6.305, 5.758], [6.741, 9.14, 9.789], [4.694, 6.794, 10.156], [7.134, 6.383, 6.63], [9.234, 1.624, 14.382], [3.78, 4.45, 5.503], [2.109, 9.531, 5.643], [1.842, 8.138, 6.484], [5.511, 2.351, 8.157], [4.836, 1.221, 13.705], [2.535, 3.349, 7.457], [4.111, 5.93, 6.154], [8.908, 3.614, 10.68], [6.579, 3.515, 7.934], [9.153, 2.391, 15.837], [9.574, 0.832, 10.53], [1.87, 3.686, 12.621], [6.23, 0.576, 16.285], [8.259, 8.683, 10.013], [4.159, 5.885, 7.778], [8.142, 3.76, 7.656], [2.794, 3.078, 9.026], [0.818, 3.541, 13.888], [1.364, 4.499, 11.263], [8.046, 7.535, 12.613], [8.94, 2.442, 7.056], [2.239, 0.499, 6.341], [9.228, 8.556, 6.998], [8.087, 7.658, 6.229], [5.133, 6.892, 8.621], [8.111, 5.044, 6.631], [3.501, 2.99, 6.192], [4.367, 2.756, 9.226], [4.866, 2.257, 6.682], [8.567, 2.045, 10.881], [2.849, 6.98, 5.835], [8.062, 4.423, 11.777], [3.508, 9.333, 8.516], [3.264, 0.193, 7.622], [6.653, 6.576, 8.173], [2.259, 8.384, 8.053], [4.304, 10.129, 9.819], [1.156, 6.044, 11.642], [10.484, 3.828, 10.851], [1.888, 0.532, 10.815], [0.204, 7.961, 6.541], [2.442, 4.292, 10.054], [6.049, 0.543, 11.51], [7.349, 4.264, 14.511], [4.033, 9.209, 13.252], [4.323, 3.722, 15.301], [8.663, 4.085, 9.167], [5.876, 10.465, 9.991], [2.044, 9.532, 10.307], [0.367, 5.051, 14.309], [7.033, 4.758, 12.98], [2.165, 1.752, 9.735], [9.466, 7.307, 13.445], [9.102, 10.183, 6.746], [2.8, 1.732, 5.41], [9.939, 0.973, 8.975], [10.317, 8.055, 23.163], [3.371, 6.764, 18.909], [7.612, 0.135, 17.18], [6.816, 2.807, 23.166], [1.474, 5.213, 19.927], [1.57, 4.1, 23.538], [3.317, 1.332, 21.776], [5.166, 0.399, 17.52], [10.315, 9.306, 21.58], [3.317, 2.806, 23.164], [2.974, 3.251, 16.51], [0.066, 9.986, 19.21], [8.642, 10.495, 19.735], [6.024, 7.076, 17.1], [8.567, 1.661, 23.59], [3.317, 6.582, 21.778], [6.818, 6.582, 21.778], [8.565, 9.35, 23.538], [8.567, 5.469, 22.065], [6.239, 10.011, 15.09], [10.318, 6.584, 21.774], [1.566, 1.659, 23.588], [3.336, 0.806, 18.674], [7.728, 7.269, 16.253], [1.703, 0.411, 19.906], [10.135, 4.419, 19.264], [3.317, 8.056, 23.165], [5.066, 1.66, 23.589], [2.051, 7.374, 13.601], [2.397, 1.288, 16.987], [10.316, 1.333, 21.777], [10.343, 2.492, 18.924], [6.171, 5.223, 17.687], [5.067, 6.91, 23.59], [3.029, 8.324, 14.978], [6.816, 9.305, 21.581], [10.316, 4.057, 21.583], [1.472, 2.698, 15.15], [6.874, 4.146, 19.237], [8.856, 1.897, 17.73], [6.818, 8.055, 23.165], [5.687, 3.83, 12.86], [2.529, 4.913, 17.439], [5.062, 4.1, 23.538], [8.563, 4.102, 23.54], [4.876, 0.069, 19.985], [6.817, 1.332, 21.778], [3.734, 2.868, 18.546], [8.569, 6.909, 23.59], [5.067, 0.219, 22.065], [10.474, 0.28, 17.359], [0.476, 8.134, 18.977], [3.316, 4.056, 21.58], [3.346, 4.69, 19.368], [6.697, 10.479, 19.074], [1.565, 0.22, 22.062], [5.163, 5.133, 20.014], [5.066, 5.47, 22.065], [5.066, 9.35, 23.538], [8.565, 0.221, 22.065], [6.816, 4.055, 21.582], [1.553, 7.945, 16.249], [4.104, 8.414, 19.696], [1.565, 9.35, 23.536], [8.477, 3.884, 17.913], [8.435, 5.227, 19.988], [3.317, 9.304, 21.58], [10.317, 2.806, 23.166], [1.491, 6.865, 17.858], [1.566, 5.47, 22.065], [1.565, 6.909, 23.59], [7.031, 2.062, 18.98], [2.499, 10.457, 14.772], [6.958, 6.374, 12.992], [4.571, 2.4, 11.649], [1.095, 0.746, 15.835], [10.465, 5.608, 17.668], [8.549, 9.09, 15.199], [7.445, 8.959, 13.086], [0.561, 6.514, 13.274], [5.922, 8.417, 18.734], [6.512, 0.03, 13.274], [10.013, 2.7, 13.436], [10.222, 0.35, 14.73], [5.84, 3.182, 14.631], [8.836, 5.158, 16.006], [3.104, 9.307, 18.381], [4.507, 7.411, 15.894], [3.157, 7.766, 11.413], [7.866, 1.124, 13.728]]}, "structure_after_r2SCAN": {"cell_angstrom": [10.5, 10.5, 29.0], "elements": "O O Si O O O O O O O Si O O O Si Si O O Si Si O O Si Si O O Si O Si Si O Si Si Si Si Si O Si Si O Si O Si O O O O O Si O O O O O O Si O O O O O O O Si O O Si O O O O O Hf O O Hf O O O O O Hf Hf Hf O Hf O O O O Hf O O O Hf O O Hf Hf O O O O O O O Hf O O O Hf Hf Hf O O O O O O O O Hf O O O Hf Hf Hf O Hf O Hf O O Hf O O O O Hf Hf Hf O O O O Ca Al O Ca O Al O Al O O Al Ca O O Ca O", "tags": "010111010010110100001001011111000111000000000101000011110111110111111000211212212211112222212211112211211212211121122121221121121222211211221221111111111111111111", "positions_angstrom": [[8.918, 8.432, 8.589], [0.452, 0.892, 11.413], [9.775, 1.052, 7.355], [8.432, 7.478, 11.008], [8.938, 9.957, 10.806], [2.92, 0.992, 12.073], [4.837, 8.443, 8.187], [6.502, 2.295, 15.775], [6.283, 1.078, 8.802], [0.777, 1.049, 6.768], [3.658, 0.375, 13.401], [5.702, 6.305, 5.758], [6.747, 9.144, 9.813], [4.725, 6.774, 10.158], [7.134, 6.383, 6.63], [9.387, 1.759, 14.28], [3.78, 4.45, 5.503], [2.109, 9.531, 5.643], [1.842, 8.138, 6.484], [5.511, 2.351, 8.157], [4.919, 1.379, 13.624], [2.535, 3.349, 7.457], [4.111, 5.93, 6.154], [9.009, 3.67, 10.666], [6.579, 3.515, 7.934], [9.303, 2.546, 15.718], [9.605, 0.871, 10.535], [1.982, 3.84, 12.537], [6.386, 0.774, 16.167], [8.277, 8.724, 10.006], [4.159, 5.885, 7.778], [8.142, 3.76, 7.656], [2.794, 3.078, 9.026], [0.919, 3.691, 13.788], [1.438, 4.613, 11.171], [8.136, 7.648, 12.594], [8.94, 2.442, 7.056], [2.239, 0.499, 6.341], [9.228, 8.556, 6.998], [8.087, 7.658, 6.229], [5.133, 6.892, 8.621], [8.111, 5.044, 6.631], [3.501, 2.99, 6.192], [4.367, 2.756, 9.226], [4.866, 2.257, 6.682], [8.644, 2.114, 10.913], [2.849, 6.98, 5.835], [8.243, 4.562, 11.759], [3.508, 9.333, 8.516], [3.264, 0.193, 7.622], [6.653, 6.576, 8.173], [2.259, 8.384, 8.053], [4.321, 10.115, 9.826], [1.191, 6.155, 11.536], [10.592, 3.882, 10.748], [1.916, 0.576, 10.798], [0.204, 7.961, 6.541], [2.52, 4.352, 9.994], [6.096, 0.612, 11.48], [7.493, 4.422, 14.445], [4.142, 9.349, 13.145], [4.456, 3.964, 15.192], [8.663, 4.085, 9.167], [5.886, 10.478, 9.992], [2.063, 9.578, 10.285], [0.455, 5.194, 14.206], [7.175, 4.893, 12.916], [2.123, 1.785, 9.705], [9.568, 7.444, 13.408], [9.102, 10.183, 6.746], [2.8, 1.732, 5.41], [9.939, 0.973, 8.975], [10.522, 8.385, 22.976], [3.588, 7.04, 18.699], [7.784, 0.353, 17.046], [7.022, 3.137, 22.978], [1.676, 5.535, 19.742], [1.775, 4.431, 23.35], [3.522, 1.662, 21.589], [5.342, 0.642, 17.415], [10.521, 9.637, 21.392], [3.522, 3.136, 22.976], [3.093, 3.489, 16.374], [0.269, 10.211, 19.089], [8.858, 10.824, 19.56], [6.184, 7.326, 16.961], [8.772, 1.992, 23.403], [3.522, 6.913, 21.591], [7.023, 6.912, 21.59], [8.771, 9.68, 23.35], [8.773, 5.8, 21.878], [6.334, 10.17, 15.011], [10.523, 6.915, 21.587], [1.771, 1.99, 23.401], [3.528, 1.093, 18.534], [7.893, 7.526, 16.141], [1.884, 0.693, 19.743], [10.334, 4.704, 19.085], [3.522, 8.386, 22.978], [5.272, 1.99, 23.402], [2.162, 7.468, 13.501], [2.575, 1.516, 16.856], [10.522, 1.663, 21.59], [10.6, 2.794, 18.73], [6.365, 5.466, 17.504], [5.273, 7.24, 23.402], [3.166, 8.46, 14.83], [7.021, 9.636, 21.394], [10.521, 4.387, 21.396], [1.6, 2.864, 15.035], [7.076, 4.417, 19.068], [9.059, 2.125, 17.63], [7.024, 8.385, 22.977], [5.84, 3.959, 12.781], [2.677, 5.173, 17.274], [5.268, 4.431, 23.351], [8.769, 4.432, 23.352], [5.071, 0.349, 19.83], [7.022, 1.663, 21.59], [3.918, 3.149, 18.374], [8.775, 7.24, 23.403], [5.272, 0.55, 21.877], [10.664, 0.499, 17.243], [0.695, 8.368, 18.867], [3.522, 4.386, 21.392], [3.549, 4.979, 19.184], [6.892, 10.73, 18.938], [1.771, 0.55, 21.875], [5.366, 5.434, 19.834], [5.272, 5.8, 21.878], [5.272, 9.68, 23.351], [8.771, 0.551, 21.877], [7.022, 4.385, 21.394], [1.681, 8.217, 16.12], [4.287, 8.685, 19.53], [1.77, 9.681, 23.348], [8.677, 4.122, 17.771], [8.63, 5.53, 19.803], [3.522, 9.635, 21.393], [10.522, 3.136, 22.978], [1.674, 7.111, 17.706], [1.771, 5.801, 21.878], [1.771, 7.24, 23.402], [7.215, 2.324, 18.836], [2.633, 10.59, 14.686], [7.043, 6.499, 12.965], [4.64, 2.566, 11.618], [1.271, 0.925, 15.728], [10.625, 5.894, 17.492], [8.725, 9.315, 15.074], [7.53, 9.067, 13.045], [0.651, 6.647, 13.172], [6.101, 8.672, 18.587], [6.62, 0.147, 13.207], [10.13, 2.842, 13.317], [10.408, 0.515, 14.621], [5.967, 3.399, 14.563], [8.978, 5.422, 15.88], [3.283, 9.587, 18.24], [4.644, 7.597, 15.773], [3.231, 7.85, 11.355], [8.031, 1.185, 13.66]]}, "run_times": ["melt and quench of 2 cells with the learned potential PET-MAD, 64 runs (162 atoms): 1,917 to 4,628 s each on 4 vCPUs (AMD EPYC, Intel Xeon).", "r²SCAN relaxation, 128 runs (162 atoms): 103 to 1,247 s each on 16 vCPUs (AMD EPYC, Intel Xeon).", "HSE06 single point, 4 runs (162 atoms): 404 to 486 s each on 16 vCPUs (AMD EPYC)."]}